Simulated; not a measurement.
{"formula": "TlPb2BrCl4", "space_group": "C2/m", "property": "electric field gradients and quadrupole couplings", "method": {"name": "r²SCAN+rVV10", "program": "dft", "known_error": "In our tests on 74 crystals, 83 quadrupole couplings of various elements lay typically 10% from the measured ones, and within 25% four times in five, though small ones can be far off."}, "notes": ["The gradients are for atoms at rest. Vzz is the tensor's principal value of largest size. A coupling is the size of eQVzz/h, for the isotope's tabulated quadrupole moment Q (Stone, IAEA, INDC(NDS)-0833, 2021). A site's number counts its element's sites in the structure's order.", "Spin–orbit coupling is left out, which can move the gradients at and beside Tl and Pb. In our tests it moved some heavy elements' by next to nothing, and Bi's in Bi₂Se₃ by over half.", "We haven't compared a gradient at Tl and Pb with measurement, so the known error doesn't cover it.", "The remaining notes are on the crystal's structure and ground state.", "Without spin–orbit coupling, the gap in r²SCAN+rVV10 of a halide of Tl or Pb is typically about 10% too narrow.", "With spin–orbit coupling a gap in r²SCAN+rVV10 is usually too narrow, so it needn't be nearer the real one than the gap without."], "caution": "Some of these results are doubtful; see the notes after them.", "values": {"sites": {"Tl": {"Vzz_1e21_V_per_m2": -9.6, "asymmetry": 0.72}, "Pb": {"Vzz_1e21_V_per_m2": -3.87, "asymmetry": 0.85}, "Br": {"Vzz_1e21_V_per_m2": -16.3, "asymmetry": 0.32, "isotope": "79Br", "quadrupole_coupling_size_MHz": 122, "highest_NQR_line_MHz": 62.0}, "Cl1": {"Vzz_1e21_V_per_m2": -3.72, "asymmetry": 0.6, "Vzz_axis": "at 81° to its shortest bond (to Pb)", "isotope": "35Cl", "quadrupole_coupling_size_MHz": 7.34, "highest_NQR_line_MHz": 3.89}, "Cl2": {"Vzz_1e21_V_per_m2": -2.49, "asymmetry": 0.37, "Vzz_axis": "at 80° to its shortest bond (to Pb)", "isotope": "35Cl", "quadrupole_coupling_size_MHz": 4.91, "highest_NQR_line_MHz": 2.51}}}, "structure": {"cell": {"a": 14.351, "b": 4.183, "c": 8.088, "beta": 109.61}, "sites": [["Tl", "2a", 0, 0, 0], ["Pb", "4i", 0.1795, 0, 0.6994], ["Br", "2d", 0, 0.5, 0.5], ["Cl", "4i", 0.1885, 0, 0.3319], ["Cl", "4i", 0.3488, 0, 0.0496]], "relaxed_in": "r²SCAN+rVV10", "starting_structure": "a calculated one from the Alexandria database"}, "ground_state": {"method": "r²SCAN+rVV10", "program": "dft", "energy_above_hull_meV_per_atom": 45, "magnetic_order": "none"}, "notes_on_the_results": {"notes": ["By Löwdin's projections, Cl1's p orbital along the axis of Vzz holds 1.84 electrons, and the two across it 1.79 each on average; Cl2's p orbital along the axis of Vzz holds 1.84 electrons, and the two across it 1.80 each on average. These counts move charge from anions to cations, so they compare only between sites with like neighbours, and to about 0.03 electron. In our tests an imbalance of under 0.2 electron followed the gradient poorly.", "Where the asymmetry is near 1, Vzz's sign and axis say little.", "The remaining notes are on the crystal's structure and ground state.", "The crystal's relaxation moved far from the starting structure."]}, "run_times": {"this_property": ["r²SCAN+rVV10 single point with electric field gradients (8 atoms, 200 k-points): 34 s on 4 vCPUs (Intel Xeon).", "r²SCAN+rVV10 single point (8 atoms, 200 k-points): 40 s on 4 vCPUs (Intel Xeon).", "Together these used 4.9 vCPU-minutes."]}}